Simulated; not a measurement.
{"formula": "NiTeO4", "space_group": "Imma", "property": "refractive index and optical absorption", "method": {"name": "r²SCAN+U+rVV10 by independent particles, moved to HSE06's gap, without excitons, local fields, phonons or spin–orbit coupling", "program": "dft", "known_error": "We have no test on magnets, and in our tests on 54 other crystals with direct gaps over 1.2 eV, it missed the refractive index measured below the gap by 3% on average."}, "notes": ["In a magnet one shift for all transitions is crude, and those within an ion's own shell, which colour many such crystals, are missing. Local fields would lower the index and the absorption most for light polarised perpendicular to its layers. In our tests on four layered semiconductors, that index less the one within the layers was 0.2 to 0.6 too high, so a large birefringence may be half the real one, and a small one many times too small or of the wrong sign. If p, d or f levels of Te form a band edge, spin–orbit coupling mixes them, which can brighten a weak or forbidden transition, though not one that parity forbids, and can shrink the spread between polarisations.", "The onsets share the error of HSE06's gap. In our tests on 44 magnetic insulators of 3d metals, HSE06 missed the measured gap, mostly an edge of absorption, by 0.7 eV on average, and was usually too wide.", "The remaining notes are on the crystal's structure and ground state.", "In our tests on oxides of divalent Mn or Ni, the gap in r²SCAN with a U was mostly too narrow, by up to 1.8 eV.", "r²SCAN+U+rVV10 can choose the wrong magnetic order, or give one to a crystal that really has none."], "caution": "The crystal's structure or ground state is in some doubt; see the notes after the results.", "values": {"refractive_index_at_long_wavelengths": 1.91, "electronic_permittivity": 3.63, "refractive_index_at_589_nm": 1.96, "refractive_index_at_589_nm_by_polarisation": {"along a": 2.01, "along b": 2.02, "along c": 1.83}, "birefringence_at_long_wavelengths": 0.171, "birefringence_at_589_nm": 0.194, "abbe_number": null, "onset_of_direct_absorption_at_1_per_μm_eV": 3.33, "onset_above_band_gap_eV": 0.89, "onset_of_direct_absorption_at_10_per_μm_eV": 4.2, "direct_absorption_at_589_nm_per_μm": 0, "efficiency_of_an_ideal_solar_cell_0.5_μm_thick_by_direct_absorption_percent": 2.5}, "structure": {"cell": {"a": 3.039, "b": 6.268, "c": 16.761}, "sites": [["Ni", "4e", 0, 0.25, 0.0918], ["Te", "4e", 0, 0.25, 0.6075], ["O", "4e", 0, 0.25, 0.8195], ["O", "4e", 0, 0.25, 0.9713], ["O", "8h", 0, 0.0494, 0.3945]], "relaxed_in": "r²SCAN+U+rVV10 (U = 2.4 eV on Ni)", "starting_structure": "a calculated one from the Open Quantum Materials Database"}, "ground_state": {"method": "r²SCAN+U+rVV10", "program": "dft", "energy_above_hull_meV_per_atom": 119, "magnetic_order": "antiferromagnetic"}, "notes_on_the_results": {"notes": ["Every transition is moved up by 1.02 eV, which makes the least direct gap 2.71 eV, as in HSE06. The band gap in HSE06 is 2.44 eV, and without phonons nothing is absorbed between the two.", "The transition across r²SCAN+U+rVV10's least direct gap is weak: its Kane energy 2|p|²/m is 0.06 eV, as a mean over polarisations (0.00 along a, 0.17 along b and 0.00 along c). The first transition at that point whose mean Kane energy is 1 eV or more lies 1.19 eV higher.", "Direct absorption that is under 1 per μm, but can still matter in a thick piece, begins at the least direct gap of 2.71 eV.", "Some polarisation reaches 1 per μm at 3.16 eV, and at 3.59 eV all of them do, a spread of 0.42 eV. By axis, it is first reached at 3.25 eV along a, 3.16 eV along b and 3.59 eV along c.", "Up to 10 eV, the mean ε₂, smoothed by 0.1 eV, has peaks of 2.2 at 7.2 eV and 3.2 at 9.3 eV.", "The mean index rises by 0.0440 from 656 to 486 nm, for an Abbe number of 21.8, which doesn't count, since the crystal absorbs at or near those wavelengths.", "Sunlight (AM1.5G) offers 6.9 mA/cm² above the band gap of 2.44 eV, of which a film 500 nm thick on a mirror, with no reflection at its front, absorbs 1.3 by direct transitions. With only the radiative loss of a perfect absorber with that gap, a film's efficiency would be 2.5%.", "The remaining notes are on the crystal's structure and ground state.", "The crystal lies 119 meV per atom above another structure of this formula, one from the Materials Project in space group P2_1/c."]}, "run_times": {"this_property": ["HSE06 single point with band energies (24 atoms, 30 k-points, bands at 5 k-points, spin-polarised): 44 s on 16 vCPUs (AMD EPYC).", "r²SCAN+U+rVV10 single point with independent-particle optics (24 atoms, 120 k-points, 60-point k-mesh for the optics, 206 bands, k·p interpolation between the k-points, spin-polarised): 81 s on 16 vCPUs (AMD EPYC).", "r²SCAN+U+rVV10 single point with independent-particle optics (24 atoms, 120 k-points, 1 k-point for the optics, 54 empty bands, spin-polarised): 38 s on 16 vCPUs (AMD EPYC).", "Together these used 43 vCPU-minutes."]}}